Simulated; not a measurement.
{"formula": "Pt2AuZn", "space_group": "P4/mmm", "property": "orbital make-up of the electronic states", "method": {"name": "r²SCAN, with Löwdin's projections of the states", "program": "our DFT code", "known_error": "In our tests on 61 crystals, our DFT code and VASP agreed within 0.05 eV on a centre and 1 point on a share nine times in ten, but another choice of orbitals often changes a share by 10 to 60% of itself, and typically moves a centre by 0.1 eV, or by 0.3 for an early metal's d and 0.7 for a metal's p."}, "notes": ["Our DFT code projects the states on free atoms' orbitals, made orthogonal by Löwdin's method, and our own script averages over energy, so counts and shares are approximate.", "A shell's centre is the mean energy of the middle 80% of its filled states, over all its element's atoms, and its marks are the means around their 10% and 90% points. Its count includes its share of the bonds, so a formally empty shell has one too.", "In our tests against measurement (in arXiv:1505.05245 and arXiv:2007.11150), r²SCAN put the d states of Zn and Cd 1.6 to 3.2 eV too high.", "Energies are from the Fermi level, and states are counted down to −12 eV, or −17 for Zn 3d. A shell may have gaps between its marks, so its centre is a mean and needn't be a level. Weight in a distant band can pull a mark far out, and the centre too.", "Densities of states are of both spins, and are converged to about 5%, except beside narrow peaks and in dips. Those at the Fermi level are averaged over about 0.1 eV, so beside a steep edge they take in its tail.", "The rest of the states lies in shells that aren't named, such as most elements' outer s, or in no orbital, as between the atoms. Most metals' empty p shells aren't projected on, so their neighbours' counts and shares take in part of that weight.", "These states are calculated without spin–orbit coupling, which would split Au 5d and Pt 5d."], "values": {"filled_shells": {"Pt 5d": {"electrons_per_atom": 9.2, "centre_eV": -2.83, "lower_mark_eV": -5.7, "upper_mark_eV": -0.9}, "Au 5d": {"electrons_per_atom": 9.7, "centre_eV": -4.14, "lower_mark_eV": -6.0, "upper_mark_eV": -1.5}, "Zn 3d": {"electrons_per_atom": 10.0, "centre_eV": -7.14, "lower_mark_eV": -7.6, "upper_mark_eV": -5.9}}, "states_at_the_fermi_level_per_eV_per_atom": 0.35, "mean_states_per_eV_per_atom_in_ranges_from_the_fermi_level": {"−1.5 to 0 eV": 1.03, "−0.3 to 0 eV": 0.39, "0 to 0.3 eV": 0.32, "0 to 1.5 eV": 0.25}, "shares_at_the_fermi_level_percent": {"Pt 5d": 47, "Au 5d": 13, "Zn 3d": 1, "the rest": 38}, "states_at_the_fermi_level_per_eV_per_atom_of_its_element": {"Pt 5d": 0.33, "Au 5d": 0.19, "Zn 3d": 0.011}}, "structure": {"cell": {"a": 2.851, "c": 7.505}, "sites": [["Pt", "2g", 0, 0, 0.2747], ["Au", "1c", 0.5, 0.5, 0], ["Zn", "1d", 0.5, 0.5, 0.5]], "relaxed_in": "r²SCAN", "starting_structure": "a calculated one, made by putting other elements into a structure from the Materials Project or the Crystallography Open Database and relaxing it with the learned potential PET-OMat"}, "ground_state": {"method": "r²SCAN", "program": "our DFT code", "energy_above_hull_meV_per_atom": 34, "magnetic_order": "none"}, "notes_on_the_results": {"notes": ["Within 1.5 eV of the Fermi level the density of states, per eV and atom and averaged over about 0.1 eV, is highest (1.75) at −0.95 eV. Within 1.5 eV of the Fermi level it is lowest (0.21) at +1.15 eV."]}, "run_times": {"this_property": ["Our DFT code, r²SCAN single point with density of states (4 atoms, 720 k-points, 4,761-point k-mesh for the density of states): 23 s on 4 vCPUs (AMD EPYC)."]}}